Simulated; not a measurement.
{"formula": "Pt5AgZn6", "space_group": "Cmmm", "property": "relaxed structure and formation energy", "method": {"name": "r²SCAN", "program": "our DFT code", "known_error": "On alloys and other crystals with few anions or none in our tests, it missed measured formation enthalpies by 0.05 eV per atom and volumes by 1.5% on average. Its competing phases and elements may have used any of our builds. Put on one zero, their energies agreed within 0.13 meV per atom in nine of ten, but about one magnetic run in fifty ended in another state."}, "notes": ["A learned potential took the relaxation's first steps, and DFT finished it. No distortion of lower symmetry was looked for, except any that an order of spins or orbitals brings, so the crystal may be unstable against one.", "The values with spin–orbit coupling rest on a further run, with no atom moved. All the others leave it out. In our tests on six compounds, our DFT code and VASP differed by 0.01 eV per atom on average in the coupling's effect on the formation energy.", "The hull is built from a list of measured and predicted phases of these elements, in the same method. Most of those were relaxed by a learned potential and then loosely by DFT, which in a few left the potential's cell as it was.", "In our tests the cohesive energies of 22 transition metals missed by 0.4 eV per atom on average, and a compound carries its elements' errors in proportion.", "The states at the Fermi level are averaged over about 0.1 eV.", "A label such as Pt1 counts that element's sites, in the structure's order.", "The formation energy is relative to fcc Pt, fcc Ag and hcp Zn.", "Our list of phases has no other structure of this formula, so none was compared."], "values": {"formation_energy_eV_per_atom": -0.533, "energy_above_hull_meV_per_atom": 18, "cohesive_energy_eV_per_atom": 3.88, "band_gap_eV": 0.0, "states_at_fermi_level_per_eV_per_atom": 0.21, "unenhanced_sommerfeld_coefficient_mJ_per_K2_per_mol_of_atoms": 0.51, "density_g_per_cm3": 14.23, "volume_Å3_per_atom": 14.34, "magnetic_order": "none", "formation_energy_with_spin_orbit_eV_per_atom": -0.505, "band_gap_with_spin_orbit_eV": 0.0, "states_at_fermi_level_with_spin_orbit_per_eV_per_atom": 0.22, "dimensions_of_bonding": 3, "is_polar": false, "nearest_neighbours_Å": {"Pt–Zn": 2.64, "Ag–Zn": 2.71}, "neighbours": {"Pt1": "8 Zn (4 at 2.65 and 4 at 2.69 Å) and 4 Pt at 2.84 Å [cuboctahedron]", "Pt2": "8 Zn (4 at 2.64 and 4 at 2.67 Å) and 4 Pt (2 at 2.84 and 2 at 2.86 Å) [cuboctahedron]", "Pt3": "8 Zn (2 at 2.68 and 6 at 2.70 Å), 2 Ag at 2.84 Å and 2 Pt at 2.87 Å [cuboctahedron]", "Ag": "8 Zn (4 at 2.71 and 4 at 2.72 Å) and 4 Pt at 2.84 Å [cuboctahedron]", "Zn1": "6 Pt (2 at 2.64, 2 at 2.65 and 2 at 2.70 Å), 2 Ag at 2.71 Å and 4 Zn at 2.87 Å [cuboctahedron]", "Zn2": "7 Pt at 2.64 to 2.70 Å, 1 Ag at 2.72 Å and 4 Zn (2 at 2.80 and 2 at 2.87 Å) [cuboctahedron]"}, "lowest_mixture_of_other_formulas": [{"formula": "PtZn", "space_group": "P4/mmm", "share_of_atoms": 0.6, "formation_energy_eV_per_atom": -0.632, "structure_is_from": "the Materials Project"}, {"formula": "Pt7Zn12", "space_group": "Pbam", "share_of_atoms": 0.317, "formation_energy_eV_per_atom": -0.542, "structure_is_from": "the Materials Project"}, {"formula": "Ag", "share_of_atoms": 0.083}], "energy_above_that_mixture_meV_per_atom": 18}, "structure": {"cell": {"a": 4.029, "b": 12.069, "c": 7.08}, "sites": [["Pt", "2a", 0, 0, 0], ["Pt", "4i", 0, 0.334, 0], ["Pt", "4j", 0, 0.3346, 0.5], ["Ag", "2d", 0, 0, 0.5], ["Zn", "4l", 0, 0.5, 0.2436], ["Zn", "8n", 0, 0.1696, 0.2465]], "relaxed_in": "r²SCAN", "before_relaxation": {"source": "a calculated one from the Alexandria database", "space_group": "Cmmm", "cell": {"a": 4.089, "b": 12.25, "c": 7.104}, "sites": [["Pt", "2a", 0, 0, 0], ["Pt", "4i", 0, 0.3341, 0], ["Pt", "4j", 0, 0.3344, 0.5], ["Ag", "2d", 0, 0, 0.5], ["Zn", "4l", 0, 0.5, 0.2436], ["Zn", "8n", 0, 0.1697, 0.2462]]}}, "notes_on_the_results": {"notes": ["No lower state came from starting with parallel spins."]}, "run_times": {"relaxation_and_ground_state": ["The learned potential PET-MAD, first guess at the structure, which DFT may not use (12 atoms): 13 s on 4 vCPUs (AMD EPYC).", "Our DFT code, r²SCAN single point, 5 runs (12 atoms): from 14 s (192 k-points, light settings) to 33 s (480 k-points) on 4 vCPUs (AMD EPYC), summing to 1.8 min.", "Our DFT code, r²SCAN relaxation, 2 runs (12 atoms, 5 steps): 15 s (216 k-points) and 18 s (480 k-points) on 16 vCPUs (AMD EPYC).", "Our DFT code, r²SCAN single point with band energies (12 atoms, 300 k-points, bands at 204 k-points): 16 s on 16 vCPUs (AMD EPYC).", "Our DFT code, r²SCAN single point with density of states (12 atoms, 108 k-points, 864-point k-mesh for the density of states): 12 s on 16 vCPUs (AMD EPYC).", "Our DFT code, r²SCAN+SOC single point with density of states (12 atoms, 108 k-points, 864-point k-mesh for the density of states): 28 s on 16 vCPUs (AMD EPYC).", "Together these used 32 vCPU-minutes."]}}